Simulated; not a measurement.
{"formula": "CdGaAsS", "space_group": "R3m", "property": "point defect", "of": {"defect": "C on As's site"}, "method": {"name": "DD-RSH-CAM supercell at one k-point, with the atoms held where r²SCAN left them after a search in PBEsol, and corrected for its size", "program": "VASP 6.6.1, with our DFT code for the band gap and the permittivities, and pydefect 0.10.1 for the correction", "known_error": "Four deep acceptors' levels were 0.4 to 1.2 eV deeper than measured."}, "notes": ["Charges from +1 to −1 were calculated, in a supercell of 48 atoms whose images lie 10.8 Å apart. There, at one mean-value k-point, away from Γ, VASP relaxed ten defect structures with PBEsol, and then, with r²SCAN, the best at each charge that the defect held. A relaxation stops, often at its first step in the second functional, once it is predicted to gain under 4 meV more in the first or 8 meV in the second, and that gain is counted. One that runs out of steps may have up to 50 meV left. The size correction (after Kumagai and Oba) uses a static permittivity of 11.3 to 11.7 by axis.", "Only the nearest neighbours are listed, so longer bonds may be left out.", "A shallow level's depth isn't the hybrid's own, since the model takes its mass and permittivity from the study in r²SCAN."], "caution": "Some of these results are doubtful; see the notes after them.", "values": {"host_band_gap_eV": 1.63, "stable_charges": [0, -1], "transition_levels": [{"charges": "0/-1", "above_valence_band_eV": 0.04, "below_conduction_band_eV": 1.59, "kind": "shallow acceptor"}]}, "structure": {"cell": {"a": 4.05, "c": 20.212}, "sites": [["Cd", "3a", 0, 0, 0], ["Ga", "3a", 0, 0, 0.4996], ["As", "3a", 0, 0, 0.8709], ["S", "3a", 0, 0, 0.3844]], "relaxed_in": "r²SCAN", "starting_structure": "a calculated one, made by putting other elements into a structure from the Materials Project or the Crystallography Open Database and relaxing it with the learned potential PET-OMat"}, "ground_state": {"method": "r²SCAN", "program": "our DFT code", "energy_above_hull_meV_per_atom": 12, "magnetic_order": "none"}, "notes_on_the_results": {"notes": ["VASP then ran DD-RSH-CAM on two of the defect's structures and on the perfect cell, with the atoms held. Those are the states that were stable in r²SCAN or might become so, and the hybrid hasn't tested any other charge. The valence-band top is the perfect cell's highest level, moved by r²SCAN's step from its k-point to the true top, and the gap of 1.6 eV is DD-RSH-CAM's by our DFT code. DD-RSH-CAM's share of exact exchange falls from 100% at short range to 12% at long range, which is the inverse of the crystal's electronic permittivity, and is half way between at 0.4 Å.", "As the Fermi level rises through the gap, the defect's charge goes from 0 to −1. (0/−1) is shallow: no deeper state of its hole was found, and a hydrogen-like model with a calculated band mass of 0.39 free-electron masses binds it by roughly 0.04 eV. No positive state was found to be stable in the gap.", "Counting from the valence-band top, the study from r²SCAN's energies, in HSE06's gap of 1.4 eV, has (0/−1) shallow, about 0.04 eV from the valence-band top by a hydrogen-like model.", "At a charge of −1, it has 3 Ga at 2.04 Å and 1 Cd at 2.25 Å, where As had 3 Ga at 2.46 Å and 1 Cd at 2.61 Å.", "In DD-RSH-CAM some of the charge is in a band at a charge of 0, so that state is left out.", "These further numbers aren't settled. A state at a charge of 0 isn't counted, since some of the charge is in a band. If it is counted, then by DD-RSH-CAM's own states, at 0 and −1, (0/−1) lies 0.14 eV above the valence-band top. The energy of so spread a hole depends on the cell. At its one k-point, the perfect crystal's highest filled level lies 0.31 eV below the valence-band top, and the hole gains up to 0.21 eV by exchange with itself.", "The remaining notes are on the crystal's structure and ground state.", "At its size, the gap in r²SCAN is typically 20 to 40% too narrow, by our tests, and can be under half the real one."]}, "run_times": {"this_property": ["Our DFT code, r²SCAN DFPT permittivity and Born charges with their ground state (4 atoms, 256 k-points, further k-points of its own for the field's response): 67 s on 4 vCPUs (AMD EPYC).", "Our DFT code, RPA@r²SCAN dielectric matrix at one q-point with its ground state (4 atoms, 4 k-points, 859 empty bands, 150 eV screening cutoff): 10 s on 4 vCPUs (Intel Xeon).", "Our DFT code, DD-RSH-CAM single point (4 atoms, 196 k-points): 17 s on 16 vCPUs (AMD EPYC).", "Our DFT code, DD-RSH-CAM's screened stand-in single point with band energies (4 atoms, 196 k-points, bands at 2 k-points): 31 s on 16 vCPUs (Intel Xeon).", "Our DFT code, r²SCAN single point (4 atoms, 108 k-points): 4 s on 4 vCPUs (AMD EPYC 9R45).", "Our DFT code, HSE06 single point with band energies (4 atoms, 196 k-points, bands at 2 k-points): 58 s on 16 vCPUs (Intel Xeon).", "Our DFT code, r²SCAN single point with band energies (4 atoms, 196 k-points, bands at 4 k-points): 4 s on 4 vCPUs (AMD EPYC).", "Our DFT code, r²SCAN DFPT Γ-point phonons, permittivity and Born charges with their ground state (4 atoms, 256 k-points, further k-points of its own for the field's response): 25 s on 16 vCPUs (AMD EPYC).", "pydefect, finite-size charge corrections, 10 runs: 2 to 3 s each on 4 vCPUs, summing to 21 s.", "Its runs, timed or not, include those on the perfect crystal, and the semilocal search for the defect's structures."]}}